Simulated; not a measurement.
{"formula": "Nb2AlC", "space_group": "P6_3/mmc", "property": "phonon spectrum", "method": {"name": "harmonic phonons by finite displacements in r²SCAN", "program": "The DFT code for the forces and phonopy 4.13 for the interpolation, with our own scripts for the force constants and sums", "known_error": "In our tests on crystals that r²SCAN makes metals without moments, the entropy at 298 K was typically 2% from the measured one and at worst 13% too low (13 crystals), the highest optical frequency at Γ, without any longitudinal shift, typically 4% and at worst 14% (14), and the zone's boundary wasn't tested."}, "notes": ["The force constants are from frozen waves at 8 distinct wavevectors, on a superlattice that is at least 12 Å across.", "The electrons are smeared by 0.15 eV, which weakens any anomaly that comes from the Fermi surface.", "The sums over the modes are given whether or not the crystal survives to each temperature, and leave out anharmonicity, thermal expansion and the electrons' part.", "The k-points can move a metal's low modes far: in our tests a denser mesh raised one by half in one metal, and made a large imaginary one real in another.", "An instability that the Fermi surface causes between the calculated wavevectors could be missed, as could a weak one to a uniform strain.", "The Debye temperature is that of a Debye spectrum with the same mean frequency, and can lie far from the usual one, which rests on the sound waves.", "The dispersion's lines are in the reciprocal axes of the conventional cell, and run from Γ up to the wave that doubles the primitive cell. A point with * is interpolated, which is least sure for the lowest branches, and can make a real mode imaginary."], "structure": {"cell": {"a": 3.104, "c": 13.956}, "sites": [["Nb", "4f", "1/3", "2/3", 0.5894], ["Al", "2c", "1/3", "2/3", 0.25], ["C", "2a", 0, 0, 0]], "relaxed_in": "r²SCAN", "starting_structure": "a calculated one from the Materials Project"}, "values": {"has_imaginary_modes": false, "highest_frequency_cm-1": 642, "optical_frequencies_at_gamma_cm-1": [85, 85, 126, 144, 144, 177, 177, 186, 186, 196, 196, 222, 260, 342, 351, 610, 612, 634, 634, 634, 634], "frequencies_at_zone_boundary_cm-1": {"A": [55, 55, 55, 55, 80, 80, 161, 161, 161, 161, 193, 193, 193, 193, 244, 244, 347, 347, 611, 611, 633, 633, 633, 633], "M": [155, 156, 172, 174, 191, 200, 207, 207, 215, 219, 242, 253, 275, 277, 288, 295, 341, 345, 587, 588, 633, 634, 638, 640], "L": [156, 156, 173, 173, 195, 195, 212, 212, 213, 213, 245, 245, 282, 282, 287, 287, 343, 343, 588, 588, 633, 633, 639, 639]}, "dispersion_cm-1": {"(ζ, 0, 0)": {"ζ = 0": [0, 0, 0, 85, 85, 126, 144, 144, 177, 177, 186, 186, 196, 196, 222, 260, 342, 351, 610, 612, 634, 634, 634, 634], "ζ = 1/8*": [60, 72, 95, 104, 105, 106, 147, 172, 180, 180, 187, 198, 199, 215, 237, 262, 342, 348, 608, 608, 619, 621, 628, 629], "ζ = 1/4": [110, 112, 135, 142, 154, 165, 180, 187, 189, 199, 203, 205, 209, 248, 260, 278, 340, 344, 593, 593, 612, 615, 624, 625], "ζ = 3/8*": [143, 145, 158, 176, 185, 191, 196, 199, 209, 210, 232, 233, 254, 270, 273, 296, 340, 343, 593, 594, 618, 619, 633, 633], "ζ = 1/2": [155, 156, 172, 174, 191, 200, 207, 207, 215, 219, 242, 253, 275, 277, 288, 295, 341, 345, 587, 588, 633, 634, 638, 640]}, "(ζ, ζ, 0)": {"ζ = 0": [0, 0, 0, 85, 85, 126, 144, 144, 177, 177, 186, 186, 196, 196, 222, 260, 342, 351, 610, 612, 634, 634, 634, 634], "ζ = 1/6*": [111, 137, 146, 164, 164, 176, 189, 198, 198, 200, 204, 219, 219, 252, 263, 282, 340, 343, 603, 603, 611, 613, 616, 617], "ζ = 1/4": [139, 165, 186, 196, 202, 204, 204, 217, 227, 232, 237, 242, 260, 264, 271, 290, 339, 342, 597, 599, 622, 623, 638, 639], "ζ = 1/3*": [153, 153, 206, 208, 208, 220, 231, 231, 231, 241, 241, 247, 274, 274, 274, 275, 340, 340, 600, 602, 638, 638, 638, 638], "ζ = 1/2": [155, 156, 172, 174, 191, 200, 207, 207, 215, 219, 242, 253, 275, 277, 288, 295, 341, 345, 587, 588, 633, 634, 638, 640]}, "(0, 0, ζ)": {"ζ = 0": [0, 0, 0, 85, 85, 126, 144, 144, 177, 177, 186, 186, 196, 196, 222, 260, 342, 351, 610, 612, 634, 634, 634, 634], "ζ = 1/8*": [14, 14, 21, 83, 83, 122, 146, 146, 175, 175, 187, 187, 196, 196, 224, 258, 342, 351, 610, 612, 634, 634, 634, 634], "ζ = 1/4*": [28, 28, 41, 76, 76, 112, 150, 150, 171, 171, 189, 189, 195, 195, 230, 255, 344, 350, 610, 612, 633, 633, 634, 634], "ζ = 3/8*": [42, 42, 61, 66, 66, 97, 155, 155, 166, 166, 191, 191, 194, 194, 237, 250, 345, 349, 611, 611, 633, 633, 633, 633], "ζ = 1/2": [55, 55, 55, 55, 80, 80, 161, 161, 161, 161, 193, 193, 193, 193, 244, 244, 347, 347, 611, 611, 633, 633, 633, 633]}}, "density_of_states": {"bin_width_cm-1": 40, "percent_of_modes": [0, 1, 3, 10, 16, 20, 12, 4, 8, 0, 0, 0, 0, 0, 6, 18, 1]}, "mean_frequency_cm-1": 318, "mean_frequency_by_element_cm-1": {"Nb": 213, "Al": 245, "C": 601}, "debye_temperature_of_the_mean_frequency_K": 610, "widest_gap_cm-1": 236, "branch_groups": [{"branches": 16, "range_cm-1": [0, 298], "kinetic_energy_percent": {"Nb": 72, "Al": 26}}, {"branches": 2, "range_cm-1": [339, 351], "kinetic_energy_percent": {"Al": 88, "Nb": 12}}, {"branches": 6, "range_cm-1": [587, 642], "kinetic_energy_percent": {"C": 96}}], "zero_point_energy_meV_per_atom": 59.1, "vibrational_free_energy_meV_per_atom": {"50 K": 59, "100 K": 58, "200 K": 48, "298 K": 31, "600 K": -61, "1000 K": -239}, "vibrational_entropy_J_per_K_mol_atoms": {"50 K": 0.8, "100 K": 4.5, "200 K": 13.5, "298 K": 20.9, "600 K": 36.3, "1000 K": 48.6}, "isochoric_heat_capacity_J_per_K_mol_atoms": {"50 K": 2.4, "100 K": 9.1, "200 K": 16.6, "298 K": 20.1, "600 K": 23.5, "1000 K": 24.4}, "isochoric_specific_heat_at_298_K_J_per_g_K": 0.358, "mean_on_site_force_constant_N_per_m": {"Nb": 280, "Al": 104, "C": 261}, "rms_displacement_along_one_axis_at_298_K_Å": {"Nb": 0.053, "Al": 0.082, "C": 0.062}, "rms_displacement_along_one_axis_at_0_K_Å": {"Nb": 0.031, "Al": 0.053, "C": 0.05}, "rms_displacement_by_axis_at_298_K_Å": {"Nb": {"c": 0.053, "perpendicular to c": 0.053}, "Al": {"c": 0.061, "perpendicular to c": 0.092}, "C": {"c": 0.065, "perpendicular to c": 0.06}}}, "measured": ["Measured: Debye temperature 577 K (polycrystal, from elastic constants, ultrasonic speeds of sound).", "Measured: Debye temperature 540 K (211 MAX phase, calorimetric).", "Measured: heat capacity 86 J/(mol K) (ceramic, 298 K).", "Measured: heat capacity 86 J/(mol K), or 21.5 J/(K·mol of atoms) (ceramic, 298 K)."], "ground_state": {"method": "r²SCAN", "program": "dft", "energy_above_hull_meV_per_atom": 1, "magnetic_order": "none"}, "notes_on_the_results": {"notes": ["The zone's boundary is listed only where a wave doubles the cell. The softest mode there has 86% of its kinetic energy on Nb, and moves the atoms mostly perpendicular to c."]}, "run_times": {"this_property": ["r²SCAN single point (8 atoms, 1,024 k-points): 5 s on 4 vCPUs (AMD EPYC).", "r²SCAN single point, 32 runs: from 12 s (8 atoms, 1,024 k-points) to 2.9 min (32 atoms, 256 k-points) on 16 vCPUs, summing to 30 min.", "phonopy, phonon spectrum and thermal properties from given force constants (8 atoms): 2 s on 4 vCPUs (AMD EPYC).", "phonopy, phonon density of states from given force constants (8 atoms): 1 s on 4 vCPUs (AMD EPYC).", "phonopy, phonon dispersion from given force constants (8 atoms): 1 s on 4 vCPUs (AMD EPYC).", "Together these used 7.9 vCPU-hours."]}}